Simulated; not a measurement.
{"formula": "Y3Ga8", "space_group": "C2/m", "property": "optical response and colour of a metal", "method": {"name": "r²SCAN", "program": "dft", "known_error": "In our tests on 21 metals, its reflectance near 633 nm missed the measured one by 4 percentage points in the median, but by 19 to 28 in copper, TiN and AuAl₂, and in an earlier test by 38 in VN."}, "notes": ["The spectrum is that of independent particles, without local fields or spin–orbit coupling. The free electrons' damping isn't calculated, but taken as 0.1 eV. The transitions between bands are smeared by 0.1 eV, and their lifetimes, which would smooth peaks and dips, are left out.", "A reflectance is a flat surface's at normal incidence, and the colour is that of its mirror reflection in daylight. They and ε are means over polarisations. The film is free-standing and has that mean ε, and the sunlight is AM1.5G. The sphere is far smaller than the wavelength, and a value for a range is a mean over photon energy.", "The lowest plasmon is taken as the first energy at which ε₁ rises through zero with an ε₂ under 2, or under 5 if that zero is sharp. The strongest peak of energy loss can lie far higher. Over 8 eV ε₁ often grazes zero, so the plasmon can be many eV wide, and another zero could have counted. Its energy hasn't been tested against measurement."], "values": {"unscreened_plasma_energy_of_free_electrons_eV": 3.54, "least_unscreened_plasma_energy_over_polarisations_eV": 2.97, "polarisation_of_plasmon_and_onset": "in the direction in which the crystal conducts best", "lowest_plasmon_eV": 14.1, "interband_onset_eV": null, "reflectance_percent": {"450 nm": 55, "550 nm": 55, "633 nm": 55, "650 nm": 55}, "permittivity_at_633_nm": {"ε1": 7.0, "ε2": 26}, "interband_ε2": {"0.5 eV": 22, "0.75 eV": 25, "1 eV": 27, "1.25 eV": 27, "1.5 eV": 27, "2 eV": 26, "3 eV": 23, "5 eV": 9.2}, "colour_CIELAB": {"L*": 79, "a*": -1, "b*": 0, "C*": 1}, "sunlight_absorbed_by_an_opaque_piece_percent": 44, "daylight_through_a_10_nm_film_percent": 17, "width_of_hyperbolic_range_eV": 0.0, "absorption_of_a_small_sphere_in_water_um2_per_um3": {"400 to 700 nm": 10, "700 to 1350 nm": 4.1}, "mean_interband_ε2_from_800_to_2500_nm": 26}, "structure": {"cell": {"a": 15.445, "b": 4.123, "c": 7.135, "beta": 105.63}, "sites": [["Y", "2a", 0, 0, 0], ["Y", "4i", 0.1399, 0, 0.5867], ["Ga", "4i", 0.2105, 0, 0.1589], ["Ga", "4i", 0.3473, 0, 0.7121], ["Ga", "4i", 0.36, 0, 0.0817], ["Ga", "4i", 0.4975, 0, 0.6685]], "relaxed_in": "r²SCAN", "starting_structure": "a guess, made by putting other elements into another crystal's structure, and relaxing or resizing it with learned potentials"}, "ground_state": {"method": "r²SCAN", "program": "dft", "energy_above_hull_meV_per_atom": 0, "magnetic_order": "none"}, "notes_on_the_results": {"notes": ["The free electrons' plasma energy is 3.54 eV (3.8 at 31° from c, 3.8 along b and 3.0 at 15° from a). The plasmon is given for light polarised in the direction in which the crystal conducts best. That polarisation's ε₁ first rises through zero at 0.63 eV, but with an ε₂ of 31 that is too damped to count as a plasmon. The lowest zero that is sharp, or has little loss, is the plasmon at 14.10 eV.", "Up to 8 eV, the mean ε₂ of the transitions between bands has a local peak of 28 at 1.4 eV. For light polarised in the direction in which the crystal conducts best, the ε₂ of the transitions between bands is already over 1 at 0.3 eV, the lowest energy that is looked at, so no onset is given. A clear window, in which it stays under 1 just above the plasmon, is looked for only where the plasmon lies under 5 eV.", "At 633 nm, depending on the polarisation, the reflectance runs from 52 to 56%, a contrast of 4 points.", "The absorption of a small sphere of it in water has no strong, clear peak between 0.5 and 5 eV, but rises to 54 μm² per μm³ by 5 eV. The sphere's plasmon needs ε₁ near −3.5 and a small ε₂.", "From 2.73 eV to 3.00 eV, ε₁ is negative for one polarisation and positive for another, and that is the widest of several such stretches. But to count as hyperbolic it has to be larger in size than ε₂ in both, and no such range is 0.05 eV wide. Within that stretch it comes nearest at 2.92 eV, where ε is −1.6 + 22i at 38° from a and 1.8 + 23i along b."]}, "run_times": {"this_property": ["r²SCAN single point with independent-particle optics (11 atoms, 288 k-points, 148 bands, k·p interpolation between the k-points): 39 s on 16 vCPUs (AMD EPYC)."]}}